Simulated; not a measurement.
{"property": "capture of carriers at a defect's level", "host": "α-Al₂O₃", "formula": "Al2O3", "space_group": "R-3c", "defect": "Ge on a site of Al next to an interstitial H", "symbol": "Ge_Al–H_i", "level": "(-1/-2)", "series": ["Capture at the levels of Ge_Al–H_i in α-Al₂O₃", "Capture at the (-1/-2) level of Ge_Al in α-Al₂O₃, alone and with a neighbouring defect", "Capture at the (-1/-2) level of H_i in α-Al₂O₃, alone and with a neighbouring defect"], "method": "Every value is calculated by DFT, and not measured, in our plane-wave PAW DFT code. Each is under its method's name: the screened hybrid HSE06; DD-r²SCAN, which is r²SCAN with a share of 1/ε∞ = 0.322 of unscreened exact exchange; the middle-range hybrid HISS; or plain r²SCAN, whose gap is too narrow. The cell has 190 sites, on r²SCAN's lattice, with one mean-value k-point and smooth cutoffs centred on 510 eV (HSE06 and HISS) and 540 eV (DD-r²SCAN and r²SCAN). Each charge's start came from a search of many sites, shapes and spins in r²SCAN and HSE06, on an earlier build. HSE06 relaxed those starts. To find two states that a downhill path joins, one charge's structure is then given the other charge and relaxed. Each method relaxed both states at those spins, and followed each along the line through the minima, with closed shells kept unpolarised. Lower electronic states were searched for at both minima's structures, and not at the other points. The points take a looser SCF tolerance than the default, which moved a test's energy by under 0.2 meV. Where the carrier leaves its orbital on the defect, the difference of the two curves is extended as a straight line. Levels have Kumagai and Oba's correction (Phys. Rev. B 89, 195205), and count from that method's own band edges. The ions beyond the cell are added, as a second vibration that a point charge displaces, to the relaxation energies, Huang–Rhys factors, light, barriers and cross-sections. Cross-sections follow Alkauskas, Yan and Van de Walle (Phys. Rev. B 90, 075202), on each method's anharmonic curves. All take HSE06's electron–phonon coupling with the bands within 26 meV of the edge, uncorrected for the cell's charge, and a point charge's Sommerfeld factor at HSE06's harmonic mean mass. That analysis is by our own code. There is no spin–orbit coupling, dispersion term, vibrational entropy or narrowing of the gap by vibrations.", "lab_check": {"result": "This kind missed most of the marks that were set before it was compared with measurements. Only its levels passed. The figures are HSE06's, mostly for Si, Ge and GaN, and no gate oxide or silicon nitride was checked.", "levels": "Passed in HSE06 and DD-r²SCAN, and missed in the other two. 55 of 57 were found, and missed by 0.13 eV on average (10% of the gap), and by up to 0.67. DD-r²SCAN's missed by 0.13, HISS's by 0.18 and r²SCAN's by 0.28. Differences within a host missed by 0.14 eV, which is 90% of their mean size, though those over 0.2 eV had the right sign in 93% of pairs. The only three in oxides (Ga₂O₃ and ZnO) were all about 0.4 eV too shallow (34 to 71% of their depth). HSE06's gaps of GaN and AlN are 8% too narrow, and the other hybrids' 5 to 16% too wide. Oxides' gaps may be further off.", "relaxation_energies": "Missed. 20 were too large by 0.17 eV on average (53% of the measured mean), as an offset and not a factor, and the other hybrids' were larger still. In GaN about 0.07 eV of that comes from how the measured ones are defined. Changes within a host were good to 28%, and those over 0.1 eV had the right sign in 96% of pairs. Ten phonon energies were 37% too low, largely as they leave out the ions beyond the cell.", "light": "Missed. All 16 energies were too low, by 0.45 eV on average (17%; DD-r²SCAN's missed by 12% and HISS's by 11%) and by up to 1.3 in ZnO, though changes over 0.2 eV within a host all had the right sign. Ten widths in GaN were within 11% on average, but their order was unreliable.", "cross_sections": "Missed badly. 30 of 44 got a value. The 16 that release under three times their relaxation energy were off by a median factor of 10, and by up to 10⁵. The other 14 were off by a median factor of about 6,000, and by up to 10¹⁰ or more, nearly all too low, as were all 7 at attractive centres.", "barriers": "Missed. The cross-sections' own had a value for only 11, which missed by 0.02 eV on average, or as much as their size. Of the 16 classical barriers on the curves, 8 were under 0.1 eV, and the rest were 0.12 to 2.3 eV. So a high barrier or a small cross-section here doesn't show that the real capture is slow."}, "known_error": "A random sample, of 69 levels of 25 defects, was repeated in HSE06 in a cell about twice as large, at one k-point. In gaps over 2 eV the levels moved by 0.3% of the gap on average, the relaxation energies by 1.5% of their mean and the barriers by 5% of theirs. In narrower gaps those were 1.3%, 7% and 27%, the last mostly in a few cases. Cross-sections typically moved under twofold, but at worst by over 10⁵ (in Ge). By the later, fuller set of those repeats, about one in nine distances between the minima, and one in seven Huang–Rhys factors, moved by 10% or more. Searching 26 crossings in all coordinates changed their barriers by about 20% of their mean, and lowered 5 by over 0.1 eV. In a small cell, VASP's HSE06 repeated 172 sums of the two relaxation energies to 0.3% of their mean in the wider gaps, and to 0.5% in the narrower. In one more it ended in another electronic state, and was 55% higher. A barrier that rests on an extended curve is rough. Searching 61 defects again, with three times the random moves, found a lower state at 7 of their 183 stable charges (4%).", "definitions": "Q is the mass-weighted distance along the straight line from the higher charge's minimum (x = 0) to the lower's (x = 1). A charge's relaxation energy is its energy at the other's structure above its own minimum. Its phonon energy is from the cell's curvature along Q about that minimum, and its Huang–Rhys factor counts the phonons in its relaxation. A barrier on the curves is the least classical energy at which the two states meet, with the carrier at its band's edge. Tunnelling or a crossing off the line can make a real activation energy far lower, and a repulsive centre's field adds to it. Marcus's is (released − λ)²/4λ, for the mean relaxation energy λ, where the two are within twofold. A capture is inverted if it releases more than the final charge's relaxation energy. Light's energies are vertical ones, between the level and that band's edge. They're given where they lie in the gap and both charges keep the carrier on the defect, and don't show that it glows. A width is at half height, for a Gaussian. It takes one vibration along the line for all those in the cell, and so is narrower than they would give wherever soft and stiff ones both take part. A cross-section is for direct capture by many phonons alone, into one final structure, and is the coefficient over √(3kT/m), with the density-of-states mass. It leaves out capture through excited or hydrogen-like states, other vibrations, Auger capture and light, so a real one can be far larger. The carrier is taken to be in its band, though many oxides trap holes by themselves. A host's atom between the sites, with an empty site beside it, has sometimes just swung aside by about 1 Å, with its bonds whole. A small v is a vacancy.", "band_gap_eV": {"HSE06": 8.11, "DD-r²SCAN": 10.15, "HISS": 9.45, "r²SCAN": 7.15}, "level_above_valence_band_eV": {"HSE06": 6.01, "DD-r²SCAN": 7.18, "HISS": 6.68, "r²SCAN": 5.28}, "distance_between_the_minima_u½Å": {"HSE06": 1.45, "DD-r²SCAN": 1.48, "HISS": 1.48, "r²SCAN": 1.42}, "longest_move_of_an_atom_Å": {"HSE06": 0.12, "DD-r²SCAN": 0.11, "HISS": 0.11, "r²SCAN": 0.11}, "part_of_each_relaxation_energy_from_ions_beyond_the_cell_eV": 0.39, "states": [{"charge": -1, "net_spin_μB": 1, "structure_in_HSE06": "One H lies between the sites, with 1 Ge at 1.48 Å, 1 Al at 1.84 Å and 3 O at 2.05 Å. One Ge lies 0.48 Å from a 6-fold site of Al, with 1 H at 1.48 Å and 6 O at 1.95 to 2.46 Å. Those two atoms are 1.48 Å apart.", "relaxation_energy_eV": {"HSE06": 1.39, "DD-r²SCAN": 1.5, "HISS": 1.5, "r²SCAN": 1.35}, "phonon_energy_meV": {"HSE06": 64, "DD-r²SCAN": 66, "HISS": 66, "r²SCAN": 64}, "Huang_Rhys_factor": {"HSE06": 19.0, "DD-r²SCAN": 20.0, "HISS": 20.0, "r²SCAN": 19.0}}, {"charge": -2, "net_spin_μB": 0, "structure_in_HSE06": "One H lies between the sites, with 1 Ge at 1.53 Å, 1 Al at 1.73 Å and 3 O at 2.08 Å. One Ge lies 0.46 Å from a 6-fold site of Al, with 1 H at 1.53 Å and 6 O at 2.04 to 2.56 Å. Those two atoms are 1.53 Å apart.", "relaxation_energy_eV": {"HSE06": 1.46, "DD-r²SCAN": 1.58, "HISS": 1.59, "r²SCAN": 1.42}, "phonon_energy_meV": {"HSE06": 65, "DD-r²SCAN": 67, "HISS": 67, "r²SCAN": 65}, "Huang_Rhys_factor": {"HSE06": 20.0, "DD-r²SCAN": 21.0, "HISS": 22.0, "r²SCAN": 19.0}}], "electron_capture": {"reaction": "Ge_Al–H_i(-1) + e⁻ → Ge_Al–H_i(-2)", "centre": "repulsive", "energy_released_eV": {"HSE06": 2.11, "DD-r²SCAN": 2.97, "HISS": 2.76, "r²SCAN": 1.87}, "barrier_on_the_curves_eV": {"HSE06": 0.07, "r²SCAN": 0.04}, "Marcus's_barrier_eV": {"HSE06": 0.08, "DD-r²SCAN": 0.33, "HISS": 0.24, "r²SCAN": 0.04}, "emitted_light_eV": {"HSE06": 0.65, "DD-r²SCAN": 1.38, "HISS": 1.17, "r²SCAN": 0.46}, "its_width_at_0_K_eV": {"DD-r²SCAN": 0.83, "HISS": 0.83}, "absorbed_light_that_frees_the_carrier_eV": {"HSE06": 3.5, "DD-r²SCAN": 4.46, "HISS": 4.27, "r²SCAN": 3.22}, "direct_multiphonon_cross_section_at_300_K_cm²": {"HSE06": 3e-17, "DD-r²SCAN": 5.8e-19, "HISS": 2.4e-18, "r²SCAN": 5.6e-17}, "its_range_among_the_hybrids_in_decades": 1.7, "in_HSE06": {"coupling_eV_per_u½Å": 0.072, "coupling_taken_at": "Ge_Al–H_i(-2)", "Sommerfeld_factor_at_300_K": 0.011, "coefficient_at_300_K_cm³_per_s": 5.6e-10, "cross_section_cm²": {"150 K": 7e-18, "450 K": 6.2e-17}, "its_activation_energy_near_300_K_eV": 0.05}}, "hole_capture": {"reaction": "Ge_Al–H_i(-2) + h⁺ → Ge_Al–H_i(-1)", "centre": "attractive", "energy_released_eV": {"HSE06": 6.01, "DD-r²SCAN": 7.18, "HISS": 6.68, "r²SCAN": 5.28}, "barrier_on_the_curves_eV": {"HSE06": "over 2.5", "DD-r²SCAN": "over 2.5", "HISS": "over 2.5", "r²SCAN": "over 2.5"}, "Marcus's_barrier_eV": {"HSE06": "over 2.5", "DD-r²SCAN": "over 2.5", "HISS": "over 2.5", "r²SCAN": "over 2.5"}, "emitted_light_eV": {"HSE06": 4.62, "DD-r²SCAN": 5.69, "HISS": 5.18, "r²SCAN": 3.93}, "its_width_at_0_K_eV": {"HSE06": 0.75, "DD-r²SCAN": 0.78, "HISS": 0.78, "r²SCAN": 0.74}, "absorbed_light_that_frees_the_carrier_eV": {"HSE06": 7.47, "DD-r²SCAN": 8.77, "HISS": 8.27, "r²SCAN": 6.69}, "doubts_on_the_cross_section": "In HSE06 the capture releases over three times its relaxation energy, where one vibration gives far too little, and other routes usually take over. An attractive centre often captures much faster through its hydrogen-like states.", "direct_multiphonon_cross_section_at_300_K_cm²": {"HSE06": "under 1e-24", "DD-r²SCAN": "under 1e-24", "HISS": "under 1e-24", "r²SCAN": "under 1e-24"}, "in_HSE06": {"coupling_eV_per_u½Å": 0.015, "coupling_taken_at": "Ge_Al–H_i(-1)", "Sommerfeld_factor_at_300_K": 31.0}}, "agreement_between_methods": {"the_level_lies": {"in the gap's upper half": "HSE06, DD-r²SCAN, HISS and r²SCAN"}, "the_lower_barrier_on_the_curves_is": {"the electron's": "HSE06, DD-r²SCAN, HISS and r²SCAN"}, "the_electron's_capture_is": {"inverted": "HSE06, DD-r²SCAN, HISS and r²SCAN"}, "the_hole's_capture_is": {"inverted": "HSE06, DD-r²SCAN, HISS and r²SCAN"}, "range_of_λ_among_the_hybrids_as_percent_of_its_mean": 8}, "atoms_in_HSE06": {"orbital_that_takes_the_carrier": "By Löwdin's projections at x = 0.5 and one k-point, which can make like atoms differ, it has 53% on Ge1 (mostly s), 5% on O2 (mostly p), 5% on O3 (mostly p) and 5% on O1 (mostly p), and 1% on the half of the atoms that is furthest from the defect.", "bonds_and_near_distances_that_change_most_Å_from_-1_to_-2": ["Al1–H1 1.844 → 1.727", "O3–Ge1 1.950 → 2.042", "O2–Ge1 1.950 → 2.042", "O1–Ge1 1.950 → 2.041", "O3–Al3 1.914 → 1.848", "O2–Al2 1.915 → 1.849"], "columns": "atom | place at x = 0, in Å from the defect's middle | move to x = 1, in Å | moments at x = 0 and 1, in μB | Bader charges likewise", "nearest_atoms": ["H1 | 0.00 0.00 0.74 | 0.00 0.00 0.04 | 0.03 0.00 | -0.48 -0.58", "Ge1 | 0.00 0.00 -0.74 | 0.00 0.00 -0.02 | 0.43 0.00 | 1.76 1.26", "Al1 | 0.00 0.00 2.58 | 0.00 0.00 -0.08 | 0.01 0.00 | 2.58 2.58", "O1 | 1.05 -1.60 -0.38 | 0.05 -0.06 0.06 | 0.07 0.00 | -1.62 -1.66", "O2 | 0.86 1.71 -0.38 | 0.03 0.07 0.06 | 0.07 0.00 | -1.62 -1.66", "O3 | -1.91 -0.11 -0.38 | -0.08 -0.01 0.06 | 0.07 0.00 | -1.62 -1.66", "O4 | 1.73 0.10 1.83 | 0.04 0.00 0.02 | 0.01 0.00 | -1.72 -1.72", "O5 | -0.96 1.45 1.83 | -0.02 0.04 0.02 | 0.01 0.00 | -1.72 -1.72", "O6 | -0.78 -1.55 1.83 | -0.02 -0.04 0.02 | 0.01 0.00 | -1.72 -1.72", "O7 | 1.56 -0.03 -2.64 | 0.05 -0.03 -0.10 | 0.06 0.00 | -1.68 -1.71", "O8 | -0.81 -1.33 -2.64 | -0.05 -0.03 -0.10 | 0.06 0.00 | -1.68 -1.71", "O9 | -0.75 1.36 -2.64 | 0.00 0.06 -0.10 | 0.06 0.00 | -1.68 -1.71", "Al2 | 0.02 2.80 0.95 | 0.01 0.01 0.01 | 0.00 0.00 | 2.59 2.59", "Al3 | -2.43 -1.38 0.95 | -0.02 0.00 0.01 | 0.00 0.00 | 2.59 2.58"]}, "curves_in_HSE06": {"columns": "x | Q in u½Å | the cell's energy in eV above its own minimum, of Ge_Al–H_i(-1) | of Ge_Al–H_i(-2). Brackets mark a point that the curve leaves out, as one charge's electrons are changing their state there or before it, and a dash one that wasn't obtained.", "points": ["-1.54 | -2.23 | 2.588 | (5.625)", "-1.14 | -1.65 | 1.404 | (4.400)", "-0.75 | -1.09 | 0.605 | 3.165", "-0.37 | -0.54 | 0.144 | 1.988", "0.00 | 0.00 | 0.000 | 1.065", "0.25 | 0.36 | 0.064 | 0.599", "0.50 | 0.72 | 0.254 | 0.266", "0.75 | 1.08 | 0.566 | 0.066", "1.00 | 1.45 | 0.996 | 0.000", "1.36 | 1.97 | 1.827 | 0.139", "1.76 | 2.54 | 2.984 | 0.598", "2.16 | 3.13 | 4.441 | 1.398", "2.59 | 3.74 | 6.256 | 2.597"]}, "host_crystal": {"primitive_cell_Å": ["-4.7596 0.0000 0.0000", "2.3798 -4.1219 0.0000", "-2.3798 1.3740 4.3321"], "supercell_matrix": [[-2, -3, -1], [0, 2, -1], [3, 0, -1]], "nearest_image_Å": 12.7, "means_over_directions_in_r²SCAN": {"optical_permittivity": 3.1, "static_permittivity": 10.1, "mean_longitudinal_optical_phonon_meV": 108}, "masses_of_one_band_and_valley_in_HSE06": {"electron": {"density_of_states": 0.38, "harmonic_mean": 0.38}, "hole": {"density_of_states": 2.1, "harmonic_mean": 0.9}}}, "run_times": ["HSE06 relaxation and search for lower electronic states in our DFT code, 3 runs (191 atoms): 19 to 24 s each on one H100.", "HSE06 in our DFT code: both charges' relaxations, the points of both curves, and the searches for lower electronic states (191 atoms): 159 s on one H100.", "HSE06 relaxation of the perfect supercell, and band edges in the primitive cell, in our DFT code (190 atoms): 22 s on one H200.", "HSE06 electron–phonon couplings with the band edges in our DFT code (191 atoms): 105 s on one H100.", "DD-r²SCAN in our DFT code: both charges' relaxations, the points of both curves, and the searches for lower electronic states (191 atoms): 191 s on one H100.", "DD-r²SCAN relaxation of the perfect supercell, and band edges in the primitive cell, in our DFT code (190 atoms): 14 s on one H200.", "HISS in our DFT code: both charges' relaxations, the points of both curves, and the searches for lower electronic states (191 atoms): 193 s on one H100.", "HISS relaxation of the perfect supercell, and band edges in the primitive cell, in our DFT code (190 atoms): 28 s on one H200.", "r²SCAN in our DFT code: both charges' relaxations, the points of both curves, and the searches for lower electronic states (191 atoms): 625 s on 32 vCPUs (Intel Xeon 6975P-C).", "r²SCAN relaxation of the perfect supercell, and band edges in the primitive cell, in our DFT code (190 atoms): 12 s on 32 vCPUs (AMD EPYC)."]}